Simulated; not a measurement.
{"formula": "SrV3O7", "space_group": "Pnma", "property": "surface energy and band edges", "of": {"face": "(1 0 0)", "termination": "2 O, with O at 0.14 Å beneath it as cut"}, "method": {"name": "r²SCAN+U (U = 1 eV on V) on a slab, with HSE06 for the band edges that are marked so", "program": "dft", "known_error": "Magnets with a gap are untested, and on ten faces of other crystals ionisation energies were on average 0.8 eV too low in r²SCAN and 0.4 eV off in HSE06, and up to 1.7 and 1.1 too low. No slab in those tests had a U."}, "notes": ["The slab was started in the crystal's magnetic order, and no other was tried at the face.", "The band edges are the crystal's own, and leave out the face's states in the gap.", "The moments are sizes, for each element's outermost atoms, however deep those lie. Each is within a sphere whose radius is about 0.4 of its atom's shortest bond, so a change in that bond at the face changes the value by that alone.", "In the slab's middle, the orbitals that have a U started from the crystal's own filling. Near its faces they went on from a thinner slab's, which had started from that too. The free atoms were slightly shaken. The outer ions' other fillings weren't searched, and one may lie lower.", "The slab is bare and stoichiometric. A learned potential (PET-OMat) chose its cut and starting positions, from which r²SCAN+U relaxed it, with its middle held. A reconstruction may have been missed.", "The remaining notes are on the crystal's structure and ground state.", "r²SCAN+U can choose the wrong magnetic order, or give one to a crystal that really has none.", "A U can give moments to a compound with one d electron that really has none, as it does the metal SrVO₃, and VO₂, whose ions really pair."], "caution": "Some of these results are doubtful; see the notes after them.", "values": {"surface_energy_J_per_m2": 0.76, "ionisation_energy_eV": 5.19, "electron_affinity_eV": 2.96, "ionisation_energy_hse06_eV": 6.25, "electron_affinity_hse06_eV": 2.5, "gap_at_face_eV": 1.9, "filled_surface_states_above_valence_top_eV": 0.34, "tensile_surface_stress_averaged_over_directions_N_per_m": 0.1, "outer_atoms_move_out_from_slab_middle_A": {"O": 0.1}, "moment_within_spheres_of_topmost_atoms_μB": {"V": 0.69}, "their_moment_within_spheres_in_the_crystal_μB": {"V": 0.69}}, "structure": {"cell": {"a": 10.928, "b": 10.469, "c": 5.28}, "sites": [["Sr", "4c", 0.0726, 0.25, 0.2201], ["V", "4c", 0.2929, 0.25, 0.7257], ["V", "8d", 0.1897, 0.5178, 0.7308], ["O", "4c", 0.4414, 0.25, 0.7173], ["O", "8d", 0.0457, 0.5518, 0.7413], ["O", "8d", 0.2272, 0.1201, 0.4919], ["O", "8d", 0.2314, 0.1203, 0.9649]], "relaxed_in": "r²SCAN+U (U = 1 eV on V)", "starting_structure": "a calculated one from the Materials Project", "slab": {"atoms": 88, "thickness_A": 21.9, "surface_cell": {"a": 5.28, "b": 10.47, "gamma": 90.0}}}, "ground_state": {"method": "r²SCAN+U", "program": "dft", "energy_above_hull_meV_per_atom": 10, "magnetic_order": "antiferromagnetic"}, "notes_on_the_results": {"notes": ["In HSE06 the crystal and the slab may have their open shells in different states, so its band edges are less sure.", "The cut breaks 10.9 Sr–O (2.45 to 2.72 Å) bonds per nm², besides 3.6 Sr–O (3.30 Å) contacts, for the two new faces together.", "Another cut of this face gives 0.73 J/m²."]}, "run_times": {"this_property": ["The learned potential PET-OMat, first guess at the structure, which DFT may not use (44 atoms): 9 s on 4 vCPUs (AMD EPYC).", "The learned potential PET-OMat, screening and relaxations of candidate slabs, 4 runs: from 2.1 min (at most 96 atoms, 1 face) to 22 min (at most 200 atoms, 10 faces) on 16 vCPUs, summing to 34 min.", "r²SCAN+U relaxation in a fixed cell, 10 runs (spin-polarised): from 56 s (44 atoms, 8 k-points, cell with vacuum, 5 steps) to 9.8 min (132 atoms, 8 k-points, cell with vacuum, 8 steps) on 16 vCPUs (AMD EPYC), summing to 34 min.", "r²SCAN+U single point, 13 runs (spin-polarised): from 17 s (44 atoms, 24 k-points) to 3.6 min (132 atoms, 8 k-points, cell with vacuum) on 16 vCPUs (AMD EPYC), summing to 15 min.", "r²SCAN+U single point with band energies, 4 runs (spin-polarised): from 15 s (44 atoms, 12 k-points, bands at 1 k-point) to 9.7 min (132 atoms, 8 k-points, bands at 22 k-points, cell with vacuum) on 16 vCPUs (AMD EPYC), summing to 18 min.", "HSE06 single point with band energies (44 atoms, 12 k-points, bands at 2 k-points, spin-polarised): 77 s on 32 vCPUs (AMD EPYC).", "HSE06 single point, 2 runs (44 atoms, 6 k-points, spin-polarised, cell with vacuum): 36 to 56 min each on 16 vCPUs (AMD EPYC).", "HSE06 single point (88 atoms, 3 k-points, spin-polarised, cell with vacuum): 1.9 h on 32 vCPUs (AMD EPYC).", "Together these used 115 vCPU-hours.", "These runs were for 4 cuts of its faces together."]}}